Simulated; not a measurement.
{"material": "amorphous Zr₅₃La₂₆Ti₁₂Si₉ oxide", "nominal_atomic_percent": {"La": 9.06, "O": 65.16, "Si": 3.14, "Ti": 4.18, "Zr": 18.47}, "how_its_cells_were_made": "The learned potential PET-MAD-S 1.6 cooled 6 melts of about 100 atoms (starting temperature 3800 to 4400 K) at 83 to 98 K/ps, with its pressure corrected to DFT's, to 45% of their starting temperature, and then to 300 K in a few ps. VASP, in r²SCAN+rVV10 without spin, then relaxed each glass's atoms and volume at 0 K. Springs kept the hot anions from pairing. So fast a quench leaves more disorder than a real glass has, and the composition may really crystallise or unmix.", "cell": "Number 2 of 6. One cell's values scatter about the glass's.", "atoms_in_the_cell": {"La": 8, "O": 64, "Si": 3, "Ti": 5, "Zr": 18}, "structure": {"method": "A learned potential's quench, last relaxed in r²SCAN+rVV10 by our DFT code.", "cubic_cell_side_angstrom": 10.764, "positions_angstrom": {"La": [[9.14, 8.15, 6.34], [3.38, 8.04, 6.14], [2.03, 7.59, 1.0], [5.05, 2.44, 9.07], [0.9, 2.63, 3.26], [1.11, 3.07, 9.53], [8.98, 8.08, 1.31], [5.52, 2.53, 3.21]], "O": [[3.03, 4.03, 8.64], [7.42, 1.13, 4.95], [0.96, 1.0, 1.23], [2.52, 9.81, 10.49], [4.54, 10.24, 1.62], [0.07, 8.4, 10.46], [3.77, 2.18, 7.03], [9.1, 1.94, 7.56], [5.02, 6.89, 2.49], [7.26, 9.5, 7.61], [8.31, 7.07, 8.42], [10.28, 0.38, 9.8], [7.09, 9.31, 2.28], [4.01, 4.08, 4.89], [7.18, 1.34, 10.03], [4.97, 1.75, 0.65], [9.9, 10.26, 7.32], [9.48, 4.18, 2.7], [5.14, 9.89, 9.6], [3.38, 5.55, 0.51], [9.87, 5.88, 4.97], [7.84, 6.56, 3.22], [9.43, 8.92, 3.62], [1.69, 5.01, 2.58], [9.74, 2.94, 5.31], [7.16, 1.14, 2.28], [5.49, 6.57, 5.05], [10.6, 5.06, 8.06], [9.8, 2.46, 0.48], [0.43, 7.37, 2.72], [1.56, 0.31, 7.45], [2.78, 8.58, 8.41], [3.11, 1.48, 2.82], [4.32, 4.4, 2.39], [2.84, 6.69, 4.19], [0.81, 3.02, 7.21], [2.82, 1.56, 9.67], [1.18, 4.65, 5.22], [5.33, 4.93, 9.68], [2.31, 10.03, 5.01], [6.85, 4.35, 1.49], [6.63, 1.22, 7.4], [1.82, 1.89, 5.28], [10.37, 0.43, 4.39], [8.41, 4.74, 6.66], [4.17, 7.67, 10.34], [7.79, 9.62, 10.28], [6.92, 7.05, 0.12], [5.51, 6.95, 8.09], [6.13, 3.79, 7.26], [8.0, 4.29, 9.56], [2.3, 3.15, 0.96], [1.6, 6.25, 9.72], [4.67, 0.89, 4.84], [9.69, 5.86, 0.34], [2.06, 9.5, 2.47], [0.16, 7.99, 7.87], [4.9, 9.11, 4.51], [4.3, 10.2, 6.94], [7.4, 9.29, 4.98], [7.14, 3.84, 4.43], [3.08, 5.88, 6.99], [0.82, 7.83, 5.24], [9.42, 10.69, 1.61]], "Si": [[10.24, 0.88, 0.61], [2.88, 4.48, 1.6], [3.73, 9.09, 9.65]], "Ti": [[0.93, 6.28, 4.14], [3.05, 0.71, 6.3], [8.49, 4.99, 3.94], [10.33, 4.42, 6.37], [4.33, 5.66, 4.03]], "Zr": [[10.72, 1.26, 6.36], [8.35, 10.69, 3.52], [6.08, 10.55, 6.01], [3.05, 0.94, 0.76], [10.43, 6.59, 9.3], [2.73, 3.87, 6.48], [6.63, 8.28, 9.2], [5.57, 5.75, 0.82], [0.64, 9.32, 3.86], [0.76, 9.64, 8.78], [8.2, 0.37, 8.62], [7.63, 2.8, 6.27], [3.68, 10.38, 3.46], [8.65, 4.15, 0.66], [6.34, 7.93, 3.65], [6.39, 0.1, 0.74], [6.99, 5.31, 8.22], [3.55, 5.96, 8.96]]}}, "density": {"method": "The volume that VASP's r²SCAN+rVV10 gave after the learned potential's quench.", "known_error": "It was 4% from the measured density (root mean square) in 45 oxide glasses and dense films.", "g_per_cm3": 5.46}, "thermal_conductivity": {"method": "Calculated by the harmonic theory of Allen and Feldman, in r²SCAN+rVV10 without spin, by our plane-wave PAW DFT code. That relaxed the cell's atoms again at its volume, to 0.003 eV/Å, and found its force constants by perturbation theory, at 500 eV and Γ. They were interpolated to 4×4×4 wavevectors, with the long-ranged forces of the Born charges. A mode's diffusivity sums its couplings to the others by the heat flux, and we gave that sum's delta function a Gaussian's standard deviation of 1.2 meV, which is four spacings of the lower half of the modes. The modes have Bose–Einstein statistics, and the structure is frozen at every temperature. Anharmonicity, the long free paths of sound waves, any electrons' heat and a film's interfaces are left out.", "known_error": "It usually reads low, and it failed its check on films. For about 55 bulk oxide glasses at room temperature, it gave a median 0.8 of the measured value, and 0.65 to 1.1 for eight in ten. About a quarter of those were measured as diffusivities, which we multiplied by our own heat capacities. For 19 oxide and nitride films the median was 0.8 too, but that range was 0.5 to 1.6, and it predicted the changes between one laboratory's films no better than assuming none. In–Zn and In–Ga–Zn oxides read 0.45 to 0.75, and no oxide of Hf or Zr could be checked. Other temperatures are nearly unchecked, and the cold values can be much lower still, as Si₃N₄'s was at 100 K.", "at_300_k_w_per_m_k": 0.923, "along_x_y_and_z_at_300_k_w_per_m_k": [0.954, 0.936, 0.879], "by_temperature_w_per_m_k": {"100 K": 0.441, "150 K": 0.629, "200 K": 0.764, "250 K": 0.858, "300 K": 0.923, "400 K": 1.0, "500 K": 1.05, "600 K": 1.07}}, "dielectric_response": {"method": "Perturbation theory in r²SCAN+rVV10 by our DFT code, on a shifted 2×2×2 mesh, with the ions' part from the harmonic modes at Γ. One soft mode can dominate that part in a cell.", "known_error": "These weren't themselves checked against measurements. In 356 oxide cells both constants were a median 2% above those of a method in VASP, whose static constant erred by about 25% against measured oxides. That one was 1.6 to 1.8 times too high for five of nine films with much La or Zr, and only 0.4 to 0.6 of the four highest measured constants, those of Nb₂O₅, SrTa₂O₆, LaLuO₃ and a bismuth borate.", "electronic_dielectric_constant": 4.55, "static_dielectric_constant": 24.7, "mean_born_charges_e": {"La": 4.35, "O": -2.5, "Si": 3.44, "Ti": 4.73, "Zr": 5.07}}, "run_times": ["r²SCAN+rVV10 relaxation, perturbation theory with a field and Allen–Feldman sums in our DFT code (98 atoms): 535 s on 16 vCPUs (AMD EPYC)."]}